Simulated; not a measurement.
{"formula": "Li2TcF6", "space_group": "P-31m", "property": "electric field gradients and quadrupole couplings", "method": {"name": "r²SCAN", "program": "dft", "known_error": "In our tests on 74 crystals, none a known magnet or with a U, 83 quadrupole couplings lay typically 10% from the measured ones, but small ones can be far off, and in four salts with nearly degenerate d orbitals Fe's Mössbauer splittings were mostly 1.6 to 3 times too large."}, "notes": ["The gradients are for atoms at rest. Vzz is the tensor's principal value of largest size. A coupling is the size of eQVzz/h, for the isotope's tabulated quadrupole moment Q (Stone, IAEA, INDC(NDS)-0833, 2021).", "The gradients are those of the magnetic state, whose order, uneven filling of the orbitals or slight distortion can give a site a gradient or an asymmetry that the structure's symmetry forbids. Where it makes a site's atoms differ, the largest is given. An NQR line leaves out the hyperfine field of that order, which would split it.", "The remaining notes are on the crystal's structure and ground state.", "r²SCAN can choose the wrong magnetic order, or give one to a crystal that really has none."], "caution": "The crystal's structure or ground state is in some doubt; see the notes after the results.", "values": {"sites": {"Li": {"Vzz_1e21_V_per_m2": -0.042, "asymmetry": 0.0, "Vzz_axis": "along c", "isotope": "7Li", "quadrupole_coupling_size_MHz": 0.041, "highest_NQR_line_MHz": 0.021}, "Tc": {"Vzz_1e21_V_per_m2": -0.66, "asymmetry": 0.0, "isotope": "99Tc", "quadrupole_coupling_size_MHz": 2.06, "highest_NQR_line_MHz": 0.344}, "F": {"Vzz_1e21_V_per_m2": 11.7, "asymmetry": 0.22}}}, "structure": {"cell": {"a": 4.907, "c": 4.493}, "sites": [["Li", "2c", "1/3", "2/3", 0], ["Tc", "1b", 0, 0, 0.5], ["F", "6k", 0.3233, 0, 0.2485]], "relaxed_in": "r²SCAN", "starting_structure": "a calculated one, made by putting other elements into a structure from the Materials Project or the Crystallography Open Database and relaxing it with the learned potential PET-OMat"}, "ground_state": {"method": "r²SCAN", "program": "dft", "energy_above_hull_meV_per_atom": 0, "magnetic_order": "antiferromagnetic"}, "notes_on_the_results": {"notes": ["The remaining notes are on the crystal's structure and ground state.", "Without a U, the gap in r²SCAN of a compound with moments on an open d shell can be several times too narrow."]}, "run_times": {"this_property": ["r²SCAN single point with electric field gradients (18 atoms, 324 k-points, spin-polarised): 21 s on 16 vCPUs (Intel Xeon)."]}}